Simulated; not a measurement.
{"formula": "Li2MgGeS4", "space_group": "Pmn2_1", "property": "band gap", "method": {"name": "HSE06, without phonons or spin–orbit coupling, but for the values that name the coupling", "program": "dft", "known_error": "In our tests on 150 semiconductors to which it gave 1 to 4 eV, HSE06 missed the measured gap by 0.3 eV on average, and was up to about 1 eV too narrow in ionic ones."}, "notes": ["HSE06's band edges were sought on its k-mesh, at points where the ground state's bands lie at or near their edges, and where its own levels pointed to a narrower gap. So a place that symmetry doesn't fix is usually taken from those bands, and is only rough.", "Coordinates of k are in the reciprocal axes of the conventional cell."], "structure": {"cell": {"a": 7.673, "b": 6.866, "c": 6.315}, "sites": [["Li", "4b", 0.2457, 0.1691, 0], ["Mg", "2a", 0, 0.3513, 0.4969], ["Ge", "2a", 0, 0.6706, 0.0027], ["S", "2a", 0, 0.3655, 0.8878], ["S", "2a", 0, 0.6807, 0.354], ["S", "4b", 0.2344, 0.8283, 0.8856]], "relaxed_in": "r²SCAN", "starting_structure": "a calculated one from the Alexandria database"}, "values": {"band_gap_eV": 3.86, "gap_type": "indirect", "valence_top_at": "Γ", "conduction_bottom_at": "near k = (0, 0, 0.38)", "least_direct_gap_eV": 3.9, "least_direct_gap_at": "Γ", "band_gap_with_spin_orbit_eV": 3.85}, "ground_state": {"method": "r²SCAN", "program": "dft", "energy_above_hull_meV_per_atom": 0, "band_gap_eV": 3.15, "magnetic_order": "none"}, "notes_on_the_results": {"notes": ["The gap with spin–orbit coupling is HSE06's, less the 0.01 eV that the coupling takes from the gap in r²SCAN on this structure."]}, "run_times": {"this_property": ["HSE06 single point with band energies (16 atoms, 3×3×3 k-mesh, bands at 9 k-points): 23 s on 16 vCPUs (Intel Xeon).", "r²SCAN+SOC single point with band energies (16 atoms, 36 k-points, with a search for the band edges over many further k-points): 63 s on 16 vCPUs (Intel Xeon).", "Together these used 23 vCPU-minutes.", "Of these, the runs added for a study of the band edges with spin–orbit coupling (methods run: r²SCAN+SOC) used 17 vCPU-minutes.", "A calculation may also rest on runs that weren't added for it."]}}